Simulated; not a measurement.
{"formula": "BaGd2ZnO5", "space_group": "Pnma", "property": "the electronic and static permittivities, Born charges and optical vibrations at Γ", "method": {"name": "the dielectric response, starting from the crystal as relaxed in LDA", "program": "our DFT code", "run_in": "LDA", "as_run": ["Our DFT code calculated the response to a field and the vibrations at Γ by perturbation theory in LDA, for the relaxed crystal, in its magnetic order."], "by_quantity": ["birefringence: LDA, of the electrons alone, at long wavelengths; in size", "refractive index: LDA, of the electrons alone, at long wavelengths"], "in_general": "Perturbation theory gives the electronic permittivity and, except in most magnets, the Born charges. Where it can't take the ground state's functional, another stands in. Harmonic vibrations give the ions' part. Against measurements, r²SCAN's electronic permittivity was typically 5% off (HSE06's 2%), at worst 31% high or 66% low, and the top frequency 3%. Across 120 crystals, r²SCAN's static permittivity was typically 4% off below 20, and 21% above. Our DFT code gives the electrons' response and force constants. A repeat uses VASP. Our own scripts take slopes where runs give only forces or Berry phases, impose symmetry and sum rules, find the modes, and apply Gonze and Lee's formulas."}, "notes": ["Our DFT code calculated the response to a field and the vibrations at Γ by perturbation theory in LDA, for the relaxed crystal, in its magnetic order."], "values": {"electronic_permittivity": 4.95, "static_permittivity": 21.7, "refractive_index": 2.224, "birefringence": 0.032, "lowest_optical_vibration_at_Γ_in_cm⁻¹": 55, "highest_vibration_at_Γ_without_the_longitudinal_shift_in_cm⁻¹": 599, "highest_vibration_at_Γ_with_the_longitudinal_shift_in_cm⁻¹": 600}, "structure": {"cell": {"a": 12.251, "b": 5.666, "c": 7.014}, "sites": [["Ba", "4c", 0.0993, 0.25, 0.0767], ["Gd", "4c", 0.2071, 0.25, 0.6201], ["Gd", "4c", 0.4252, 0.25, 0.8998], ["Zn", "4c", 0.3492, 0.25, 0.3092], ["O", "4c", 0.4008, 0.25, 0.5711], ["O", "8d", 0.0645, 0.5047, 0.6698], ["O", "8d", 0.2243, 0.0035, 0.356]], "relaxed_in": "LDA", "starting_structure": "a measured one from the Crystallography Open Database"}, "notes_on_the_results": {"notes": ["Electronic permittivity ε∞, with the ions held: 5.03 along a, 4.92 along b and 4.88 along c, with a mean of 4.95. Well below the gap and above the vibrations, the mean gives a refractive index of 2.224, and the birefringence is 0.032.", "Born charges in e, as means over directions, with their range over an element's sites: Ba +2.84, Gd +3.89 to +3.94, Zn +2.09, O −2.59 to −2.52.", "Static permittivity, with the ions free and the cell held: 20.4 along a, 24.6 along b and 20.2 along c, with a mean of 21.7. Of the 16.8 that the ions add to the mean, 2.20 comes from the vibration at 299 cm⁻¹ (kinetic energy 81% O and 11% Zn), 1.98 from that at 211 cm⁻¹ (90% O) and 1.94 from that at 86 cm⁻¹ (51% O and 38% Ba). The lowest vibration that adds 0.1 or more is at 70 cm⁻¹ (75% Ba and 21% Gd), and adds 0.29. The polar vibrations' mean frequency, weighted by what each adds and taken over inverse squares, is 144 cm⁻¹.", "Optical vibrations at Γ, without the longitudinal shift, run from 55 to 599 cm⁻¹, and number 105. The lowest one's kinetic energy is 51% Gd, 22% O and 19% Ba, and the highest one's 99% O. With the field that a long polar wave brings, the highest frequency in any direction is 600 cm⁻¹, and that vibration's kinetic energy is 93% O."]}, "run_times": {"this_calculation": ["Our DFT code, LDA DFPT Γ-point phonons, permittivity and Born charges with their ground state (36 atoms, 36 k-points, 144-point k-mesh for the field's response in a reduced basis, spin-polarised): 1.7 h on 16 vCPUs (Intel Xeon)."]}}